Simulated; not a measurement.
{"formula": "KNaRuCl6", "space_group": "P-31c", "property": "relaxed structure and formation energy", "method": {"name": "r²SCAN+rVV10", "program": "dft"}, "notes": ["A learned potential took the relaxation's first steps, and DFT finished it. No distortion of lower symmetry was looked for, except any that an order of spins or orbitals brings, so the crystal may be unstable against one.", "The hull is built from a list of measured and predicted phases of these elements, in the same method. Most of those were relaxed by a learned potential and then loosely by DFT, which in a few left the potential's cell as it was.", "In our tests the cohesive energies of 22 transition metals missed by 0.4 eV per atom on average, and a compound carries its elements' errors in proportion.", "The formation energy is relative to bcc K, bcc Na, hcp Ru and Cl₂ molecules.", "Our list of phases has no other structure of this formula, so none was compared.", "Its gap is called direct or indirect in the zone of the magnetic cell, which is twice as large as the crystal's primitive cell and folds its bands.", "Without a U, the gap in r²SCAN+rVV10 of a compound with moments on an open d shell can be several times too narrow.", "The calculation leaves out spin–orbit coupling, which is strong on Ru, and can change or remove the moments, and with them the order and any gap.", "r²SCAN+rVV10 can choose the wrong magnetic order, or give one to a crystal that really has none."], "caution": "Some of these results are doubtful; see the notes after them.", "values": {"formation_energy_eV_per_atom": -1.418, "energy_above_hull_meV_per_atom": 58, "cohesive_energy_eV_per_atom": 3.26, "band_gap_eV": 0.48, "gap_is_direct": false, "least_direct_gap_eV": 0.52, "density_g_per_cm3": 2.53, "volume_Å3_per_atom": 27.45, "magnetic_order": "antiferromagnetic", "kind_of_order_is_decided_in_this_method": true, "net_moment_μB_per_formula_unit": 0.0, "dimensions_of_bonding": 3, "is_polar": false, "nearest_neighbours_Å": {"Ru–Cl": 2.34, "Na–Cl": 2.76, "K–Cl": 3.06}, "neighbours": {"K": "6 Cl at 3.06 Å [KCl₆ octahedron]", "Na": "6 Cl at 2.76 Å [NaCl₆ octahedron, angles 72 to 98°]", "Ru": "6 Cl at 2.34 Å [RuCl₆ octahedron]", "Cl": "1 Ru at 2.34 Å, 1 Na at 2.76 Å and 1 K at 3.06 Å"}, "shortest_distances_of_other_pairs_Å": {"Na–Ru": 3.91}, "lowest_mixture_of_other_formulas": [{"formula": "K2RuCl6", "space_group": "I4/mmm", "share_of_atoms": 0.5, "formation_energy_eV_per_atom": -1.542, "structure_is_from": "the Materials Project"}, {"formula": "Na2RuCl6", "space_group": "P2_1/c", "share_of_atoms": 0.5, "formation_energy_eV_per_atom": -1.409, "structure_is_from": "Alexandria"}], "energy_above_that_mixture_meV_per_atom": 58}, "structure": {"cell": {"a": 6.773, "c": 12.439}, "sites": [["K", "2b", 0, 0, 0], ["Na", "2c", "1/3", "2/3", 0.25], ["Ru", "2d", "2/3", "1/3", 0.25], ["Cl", "12i", 0.0468, 0.3921, 0.6406]], "relaxed_in": "r²SCAN+rVV10", "before_relaxation": {"source": "a calculated one from the Alexandria database", "space_group": "P-31c", "cell": {"a": 6.904, "c": 13.063}, "sites": [["K", "2b", 0, 0, 0], ["Na", "2c", "1/3", "2/3", 0.25], ["Ru", "2d", "2/3", "1/3", 0.25], ["Cl", "12i", 0.0504, 0.3943, 0.6455]]}}, "notes_on_the_results": {"notes": ["Through its 6 Cl, Na shares edges with 3 Ru. Through its 6 Cl, Ru shares edges with 3 Na. That count leaves out K.", "A distortion to a lower symmetry strains the crystal by up to 0.3% and shifts atoms by up to 0.03 Å, which is averaged out in the structure that is given."], "on_the_method": {"known_error": "On compounds with a large volume per atom in our tests, it missed measured formation enthalpies by 0.06 eV per atom and volumes by 1.7% on average. Its competing phases and elements may have used any of our builds. Put on one zero, their energies agreed within 0.13 meV per atom in nine of ten, but about one magnetic run in fifty ended in another state."}}, "run_times": {"relaxation_and_ground_state": ["The learned potential PET-MAD, first guess at the structure, which DFT may not use (18 atoms): 10 s on 4 vCPUs (AMD EPYC).", "r²SCAN+rVV10 single point, 2 runs (18 atoms, 32 k-points, spin-polarised): 37 s (light settings) and 90 s on 4 vCPUs (Intel Xeon).", "r²SCAN+rVV10 single point, 6 runs (spin-polarised): from 15 s (18 atoms, 96 k-points, light settings) to 82 s (18 atoms, 256 k-points) on 16 vCPUs (Intel Xeon), summing to 3.1 min.", "r²SCAN+rVV10 relaxation (18 atoms, 108 k-points, spin-polarised, 7 steps): 67 s on 16 vCPUs (AMD EPYC).", "r²SCAN+rVV10 single point (18 atoms, 48 k-points, light settings): 13 s on 4 vCPUs (Intel Xeon).", "r²SCAN+rVV10 single point, 15 runs (spin-polarised): from 11 s (18 atoms, 72 k-points, light settings) to 1.9 min (36 atoms, 48 k-points) on 16 vCPUs (Intel Xeon), summing to 9.2 min.", "r²SCAN+rVV10 relaxation, 2 runs (spin-polarised): 35 s (36 atoms, 24 k-points, 5 steps) and 61 s (18 atoms, 42 k-points, 8 steps) on 16 vCPUs (Intel Xeon).", "r²SCAN+rVV10 single point with band energies, 2 runs (36 atoms, 48 k-points, spin-polarised): 1.9 min (bands at 15 k-points) and 2.5 min (bands at 68 k-points) on 16 vCPUs (Intel Xeon).", "Together these used 5.4 vCPU-hours."]}}